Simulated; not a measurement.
{"formula": "Ba2B10O17", "space_group": "P-1", "property": "electric field gradients and quadrupole couplings", "method": {"name": "r²SCAN", "program": "dft", "known_error": "In our tests on 74 crystals, 83 quadrupole couplings of various elements lay typically 10% from the measured ones, and within 25% four times in five, though small ones can be far off."}, "notes": ["The gradients are for atoms at rest. Vzz is the tensor's principal value of largest size. A coupling is the size of eQVzz/h, for the isotope's tabulated quadrupole moment Q (Stone, IAEA, INDC(NDS)-0833, 2021). A site's number counts its element's sites in the structure's order.", "The remaining notes are on the crystal's structure and ground state.", "The gap in r²SCAN is typically 20 to 30% too narrow, by our tests."], "caution": "Some of these results are doubtful; see the notes after them.", "structure": {"cell": {"a": 6.733, "b": 9.926, "c": 10.116, "alpha": 76.09, "beta": 82.74, "gamma": 72.87}, "sites": [["Ba", "2i", 0.2279, 0.4776, 0.2096], ["Ba", "2i", 0.2477, 0.022, 0.278], ["B", "2i", 0.0143, 0.7686, 0.4741], ["B", "2i", 0.1356, 0.2497, 0.9799], ["B", "2i", 0.2164, 0.707, 0.8839], ["B", "2i", 0.2365, 0.5045, 0.5308], ["B", "2i", 0.2469, 0.1071, 0.6979], ["B", "2i", 0.2728, 0.7992, 0.6299], ["B", "2i", 0.2698, 0.9905, 0.9532], ["B", "2i", 0.3008, 0.3894, 0.7828], ["B", "2i", 0.3577, 0.2436, 0.4765], ["B", "2i", 0.4961, 0.271, 0.9892], ["O", "2i", 0.0508, 0.1337, 0.6603], ["O", "2i", 0.0707, 0.6655, 0.9774], ["O", "2i", 0.1211, 0.6242, 0.4482], ["O", "2i", 0.1343, 0.0976, 0.0087], ["O", "2i", 0.1603, 0.3118, 0.8327], ["O", "2i", 0.1565, 0.7768, 0.7538], ["O", "2i", 0.1675, 0.8293, 0.5153], ["O", "2i", 0.1667, 0.2312, 0.4301], ["O", "2i", 0.2491, 0.498, 0.6674], ["O", "2i", 0.2948, 0.2629, 0.0552], ["O", "2i", 0.3216, 0.0087, 0.8155], ["O", "2i", 0.3462, 0.3952, 0.4693], ["O", "2i", 0.3643, 0.866, 0.0396], ["O", "2i", 0.3975, 0.1577, 0.6145], ["O", "2i", 0.4157, 0.6703, 0.9194], ["O", "2i", 0.4689, 0.374, 0.8519], ["O", "2i", 0.4742, 0.8022, 0.6257]], "relaxed_in": "r²SCAN", "starting_structure": "a calculated one from the Alexandria database"}, "values": {"sites": {"Ba1": {"Vzz_1e21_V_per_m2": 8.44, "asymmetry": 0.59, "isotope": "137Ba", "quadrupole_coupling_size_MHz": 48.2, "highest_NQR_line_MHz": 25.5}, "Ba2": {"Vzz_1e21_V_per_m2": -5.64, "asymmetry": 0.83, "isotope": "137Ba", "quadrupole_coupling_size_MHz": 32.2, "highest_NQR_line_MHz": 17.9}, "B1": {"Vzz_1e21_V_per_m2": -0.38, "asymmetry": 0.69, "Vzz_axis": "at 25° to its shortest bond (to O)", "isotope": "11B", "quadrupole_coupling_size_MHz": 0.371, "highest_NQR_line_MHz": 0.2}, "B2": {"Vzz_1e21_V_per_m2": -0.39, "asymmetry": 0.16, "Vzz_axis": "towards a neighbouring O", "isotope": "11B", "quadrupole_coupling_size_MHz": 0.379, "highest_NQR_line_MHz": 0.19}, "B3": {"Vzz_1e21_V_per_m2": 2.91, "asymmetry": 0.14, "Vzz_axis": "at 86° to its shortest bond (to O)", "isotope": "11B", "quadrupole_coupling_size_MHz": 2.85, "highest_NQR_line_MHz": 1.43}, "B4": {"Vzz_1e21_V_per_m2": 2.49, "asymmetry": 0.31, "Vzz_axis": "at 86° to its shortest bond (to O)", "isotope": "11B", "quadrupole_coupling_size_MHz": 2.44, "highest_NQR_line_MHz": 1.24}, "B5": {"Vzz_1e21_V_per_m2": 2.55, "asymmetry": 0.18, "Vzz_axis": "at 89° to its shortest bond (to O)", "isotope": "11B", "quadrupole_coupling_size_MHz": 2.5, "highest_NQR_line_MHz": 1.26}, "B6": {"Vzz_1e21_V_per_m2": 2.64, "asymmetry": 0.25, "Vzz_axis": "at 87° to its shortest bond (to O)", "isotope": "11B", "quadrupole_coupling_size_MHz": 2.59, "highest_NQR_line_MHz": 1.31}, "B7": {"Vzz_1e21_V_per_m2": 2.54, "asymmetry": 0.3, "Vzz_axis": "at 87° to its shortest bond (to O)", "isotope": "11B", "quadrupole_coupling_size_MHz": 2.49, "highest_NQR_line_MHz": 1.26}, "B8": {"Vzz_1e21_V_per_m2": 2.58, "asymmetry": 0.17, "Vzz_axis": "at 89° to its shortest bond (to O)", "isotope": "11B", "quadrupole_coupling_size_MHz": 2.53, "highest_NQR_line_MHz": 1.27}, "B9": {"Vzz_1e21_V_per_m2": 0.23, "asymmetry": 0.9, "Vzz_axis": "at 83° to its shortest bond (to O)", "isotope": "11B", "quadrupole_coupling_size_MHz": 0.227, "highest_NQR_line_MHz": 0.128}, "B10": {"Vzz_1e21_V_per_m2": -0.41, "asymmetry": 0.22, "Vzz_axis": "at 17° to its shortest bond (to O)", "isotope": "11B", "quadrupole_coupling_size_MHz": 0.4, "highest_NQR_line_MHz": 0.201}, "O1": {"Vzz_1e21_V_per_m2": 7.93, "asymmetry": 0.2, "isotope": "17O", "quadrupole_coupling_size_MHz": 4.91, "highest_NQR_line_MHz": 1.46}, "O2": {"Vzz_1e21_V_per_m2": 8.96, "asymmetry": 0.82, "isotope": "17O", "quadrupole_coupling_size_MHz": 5.55, "highest_NQR_line_MHz": 1.51}, "O3": {"Vzz_1e21_V_per_m2": 8.97, "asymmetry": 0.2, "isotope": "17O", "quadrupole_coupling_size_MHz": 5.55, "highest_NQR_line_MHz": 1.65}, "O4": {"Vzz_1e21_V_per_m2": 9.18, "asymmetry": 0.66, "isotope": "17O", "quadrupole_coupling_size_MHz": 5.68, "highest_NQR_line_MHz": 1.59}, "O5": {"Vzz_1e21_V_per_m2": 8.06, "asymmetry": 0.43, "isotope": "17O", "quadrupole_coupling_size_MHz": 4.99, "highest_NQR_line_MHz": 1.45}, "O6": {"Vzz_1e21_V_per_m2": 9.08, "asymmetry": 0.72, "isotope": "17O", "quadrupole_coupling_size_MHz": 5.62, "highest_NQR_line_MHz": 1.56}, "O7": {"Vzz_1e21_V_per_m2": 9.56, "asymmetry": 0.64, "isotope": "17O", "quadrupole_coupling_size_MHz": 5.92, "highest_NQR_line_MHz": 1.66}, "O8": {"Vzz_1e21_V_per_m2": 8.89, "asymmetry": 0.75, "isotope": "17O", "quadrupole_coupling_size_MHz": 5.5, "highest_NQR_line_MHz": 1.52}, "O9": {"Vzz_1e21_V_per_m2": 9.99, "asymmetry": 0.22, "isotope": "17O", "quadrupole_coupling_size_MHz": 6.18, "highest_NQR_line_MHz": 1.84}, "O10": {"Vzz_1e21_V_per_m2": 8.37, "asymmetry": 0.82, "isotope": "17O", "quadrupole_coupling_size_MHz": 5.18, "highest_NQR_line_MHz": 1.41}, "O11": {"Vzz_1e21_V_per_m2": 9.79, "asymmetry": 0.04, "isotope": "17O", "quadrupole_coupling_size_MHz": 6.06, "highest_NQR_line_MHz": 1.82}, "O12": {"Vzz_1e21_V_per_m2": 10.1, "asymmetry": 0.66, "isotope": "17O", "quadrupole_coupling_size_MHz": 6.27, "highest_NQR_line_MHz": 1.76}, "O13": {"Vzz_1e21_V_per_m2": 9.04, "asymmetry": 0.29, "isotope": "17O", "quadrupole_coupling_size_MHz": 5.59, "highest_NQR_line_MHz": 1.65}, "O14": {"Vzz_1e21_V_per_m2": 8.04, "asymmetry": 0.09, "isotope": "17O", "quadrupole_coupling_size_MHz": 4.98, "highest_NQR_line_MHz": 1.49}, "O15": {"Vzz_1e21_V_per_m2": 10.0, "asymmetry": 0.93, "isotope": "17O", "quadrupole_coupling_size_MHz": 6.22, "highest_NQR_line_MHz": 1.66}, "O16": {"Vzz_1e21_V_per_m2": 7.81, "asymmetry": 0.15, "isotope": "17O", "quadrupole_coupling_size_MHz": 4.84, "highest_NQR_line_MHz": 1.44}, "O17": {"Vzz_1e21_V_per_m2": 9.31, "asymmetry": 0.43, "isotope": "17O", "quadrupole_coupling_size_MHz": 5.76, "highest_NQR_line_MHz": 1.67}}}, "ground_state": {"method": "r²SCAN", "program": "dft", "energy_above_hull_meV_per_atom": 0, "magnetic_order": "none"}, "notes_on_the_results": {"notes": ["By Löwdin's projections, B3's p orbital along the axis of Vzz holds 0.46 electrons, and the two across it 0.63 each on average; B6's p orbital along the axis of Vzz holds 0.49 electrons, and the two across it 0.62 each on average; B8's p orbital along the axis of Vzz holds 0.51 electrons, and the two across it 0.62 each on average. These counts move charge from anions to cations, so they compare only between sites with like neighbours, and to about 0.03 electron. In our tests an imbalance of under 0.2 electron followed the gradient poorly.", "Where the asymmetry is near 1, Vzz's sign and axis say little."]}, "run_times": {"this_property": ["r²SCAN single point with electric field gradients (58 atoms, 72 k-points): 36 s on 16 vCPUs (AMD EPYC).", "r²SCAN single point (58 atoms, 72 k-points): 54 s on 16 vCPUs (AMD EPYC).", "Together these used 24 vCPU-minutes."]}}